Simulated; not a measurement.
{"formula": "Ba2CaBiO5", "space_group": "Cmc2_1", "property": "plasma frequency and Fermi velocity", "method": {"name": "r²SCAN", "program": "The DFT code and BoltzTraP2 26.3.1", "known_error": "In our tests on 28 metals, its plasma frequencies missed the measured ones by 13% in the median and were mostly too high, most of all in the magnets Fe and FeSn, at 1.7 and 2.6 times the measured."}, "notes": ["BoltzTraP2 interpolated the bands from 339 irreducible k-points. The sums over the Fermi surface are at 300 K, without spin–orbit coupling. The plasma frequency is Drude's, unscreened. All electrons are taken to have one mean free path λ, which isn't calculated. Correlations that make electrons heavier are left out."], "caution": "Some of these results are doubtful; see the notes after them.", "values": {"plasma_frequency_eV": 1.62, "rms_fermi_velocity_1e5_m_per_s": 4.19, "resistivity_times_mean_free_path_1e-16_ohm_m2": 78.4, "lowest_plasma_frequency_eV": 0.37, "highest_plasma_frequency_eV": 2.75, "resistivity_times_mean_free_path_along_best_axis_1e-16_ohm_m2": 27.2, "resistivity_times_mean_free_path_along_worst_axis_1e-16_ohm_m2": null}, "structure": {"cell": {"a": 3.8, "b": 14.558, "c": 11.362}, "sites": [["Ba", "4a", 0, 0.1104, 0], ["Ba", "4a", 0, 0.1479, 0.4017], ["Ca", "4a", 0, 0.222, 0.6765], ["Bi", "4a", 0, 0.4682, 0.2284], ["O", "4a", 0, 0.0558, 0.6451], ["O", "4a", 0, 0.279, 0.0405], ["O", "4a", 0, 0.3234, 0.3054], ["O", "4a", 0, 0.3808, 0.689], ["O", "4a", 0, 0.4916, 0.9042]], "relaxed_in": "r²SCAN", "starting_structure": "a calculated one from the Alexandria database"}, "ground_state": {"method": "r²SCAN", "program": "dft", "energy_above_hull_meV_per_atom": 113, "magnetic_order": "none"}, "notes_on_the_results": {"notes": ["The plasma frequency is 2.75 eV along a, 0.43 along c and 0.37 along b, with a root mean square of 1.62. On their own k-mesh, these sums have 0.10 states per eV and atom at the Fermi level.", "The resistivity times λ is 27.2 × 10⁻¹⁶ Ω m² along a, 1100 along c and 1500 along b, with a harmonic mean of 78.4. A product of over 999 isn't given as a value, since it is only rough, and the k-mesh's noise can make it far too low.", "Its free electrons move almost only along one direction. Such a metal often opens a gap by a Peierls distortion, which needs a larger cell or less symmetry than the relaxation allows.", "The remaining notes are on the crystal's structure and ground state.", "By the formula's charges, its Bi has a partly filled s shell, so in the real crystal those ions may split into two valences and open a gap. In our tests BaBiO₃, SrBiO₃ and BiO₂ were metals with one Bi site, but had gaps in lower forms with two."]}, "run_times": {"this_property": ["r²SCAN single point with band energies, 5 runs (18 atoms, 180 k-points): from 18 s (bands at 66 k-points) to 1.9 min (bands at 320 k-points) on 16 vCPUs, summing to 4.2 min.", "BoltzTraP2, band interpolation and Boltzmann transport, 3 runs (18 atoms, 2 bands): from 2 s (66 irreducible k-points) to 2 s (339 irreducible k-points) on 4 vCPUs (AMD EPYC), summing to 6 s.", "Together these used 68 vCPU-minutes."]}}